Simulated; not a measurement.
{"material": "amorphous La₃₅Al₃₃Hf₃₂ oxide", "nominal_atomic_percent": {"Al": 12.41, "Hf": 12.03, "La": 13.16, "O": 62.41}, "how_its_cells_were_made": "The learned potential PET-MAD-S 1.6 cooled 6 melts of about 102 atoms (starting temperature 4000 to 4500 K) at 88 to 99 K/ps, with its pressure corrected to DFT's, to 45% of their starting temperature, and then to 300 K in a few ps. VASP, in r²SCAN+rVV10 without spin, then relaxed each glass's atoms and volume at 0 K. Springs kept the hot anions from pairing. So fast a quench leaves more disorder than a real glass has, and the composition may really crystallise or unmix.", "cell": "Number 5 of 6. One cell's values scatter about the glass's.", "atoms_in_the_cell": {"Al": 12, "Hf": 13, "La": 14, "O": 65}, "structure": {"method": "A learned potential's quench, last relaxed in r²SCAN+rVV10 by our DFT code.", "cubic_cell_side_angstrom": 11.177, "positions_angstrom": {"Al": [[6.2, 1.83, 2.32], [10.53, 8.31, 3.13], [0.82, 6.12, 1.38], [10.82, 10.43, 5.49], [6.55, 7.81, 9.49], [7.97, 5.06, 5.61], [1.36, 8.94, 0.35], [10.3, 4.02, 7.16], [2.6, 5.01, 4.81], [7.24, 7.45, 3.77], [2.59, 1.58, 7.73], [0.84, 2.44, 4.89]], "Hf": [[5.72, 3.88, 4.42], [1.49, 1.19, 10.35], [6.7, 5.09, 1.09], [7.81, 10.2, 2.99], [6.24, 1.41, 7.06], [7.21, 11.03, 10.67], [9.12, 1.02, 8.38], [5.26, 9.33, 4.91], [9.02, 1.71, 4.59], [0.27, 6.79, 9.18], [0.35, 9.85, 8.42], [1.77, 8.04, 6.14], [2.35, 4.66, 8.17]], "La": [[5.05, 2.83, 10.11], [10.06, 4.72, 3.34], [3.5, 0.84, 4.69], [3.91, 7.28, 2.85], [2.61, 3.46, 1.89], [4.03, 10.81, 1.24], [9.73, 3.53, 11.12], [11.13, 0.47, 2.19], [3.69, 6.5, 10.65], [9.1, 7.84, 0.25], [4.16, 10.06, 8.42], [4.75, 6.54, 6.99], [7.61, 4.92, 8.81], [8.92, 8.1, 6.67]], "O": [[8.37, 10.41, 1.11], [9.64, 2.99, 8.44], [4.5, 1.6, 2.76], [4.86, 7.93, 9.1], [3.99, 4.67, 3.75], [0.04, 9.26, 1.78], [1.24, 10.04, 6.47], [8.71, 5.25, 1.43], [2.38, 6.76, 4.7], [11.05, 0.94, 5.02], [9.84, 2.38, 2.86], [11.15, 6.73, 2.8], [3.26, 4.62, 6.36], [1.63, 10.75, 0.36], [7.14, 7.21, 7.93], [2.05, 2.75, 8.92], [5.53, 7.34, 4.75], [5.89, 9.56, 2.83], [7.4, 9.02, 4.85], [8.73, 8.25, 2.76], [6.28, 5.0, 6.0], [3.02, 8.54, 0.98], [2.38, 6.81, 7.64], [1.76, 5.55, 9.93], [4.28, 4.94, 8.91], [1.63, 8.75, 9.63], [7.98, 3.64, 4.61], [2.53, 5.89, 1.63], [3.58, 9.81, 3.86], [8.4, 6.45, 4.67], [0.25, 1.98, 0.42], [11.0, 8.76, 4.77], [7.13, 0.2, 8.53], [5.14, 10.56, 10.44], [2.04, 2.03, 6.17], [6.19, 1.18, 0.72], [4.32, 1.38, 7.95], [6.41, 3.56, 2.51], [6.5, 2.98, 8.22], [0.28, 4.47, 1.35], [7.32, 1.01, 3.43], [5.36, 2.28, 5.38], [9.04, 5.24, 6.93], [9.43, 10.79, 4.06], [9.77, 5.83, 9.82], [6.75, 6.51, 10.67], [8.63, 1.26, 10.3], [4.7, 4.59, 0.56], [8.22, 1.43, 6.46], [0.44, 7.31, 0.15], [5.38, 10.84, 6.2], [10.47, 3.24, 5.58], [7.26, 3.78, 10.81], [1.71, 1.65, 3.36], [6.33, 6.6, 2.45], [3.16, 1.81, 0.14], [0.06, 7.82, 7.32], [2.13, 0.1, 8.62], [3.78, 8.68, 6.37], [10.2, 8.6, 9.44], [7.5, 9.07, 10.16], [9.85, 10.35, 7.05], [1.3, 4.06, 4.17], [10.9, 0.42, 9.2], [0.41, 5.01, 7.72]]}}, "density": {"method": "The volume that VASP's r²SCAN+rVV10 gave after the learned potential's quench.", "known_error": "It was 4% from the measured density (root mean square) in 45 oxide glasses and dense films.", "g_per_cm3": 6.69}, "thermal_conductivity": {"method": "Calculated by the harmonic theory of Allen and Feldman, in r²SCAN+rVV10 without spin, by our plane-wave PAW DFT code. That relaxed the cell's atoms again at its volume, to 0.003 eV/Å, and found its force constants by perturbation theory, at 500 eV and Γ. They were interpolated to 4×4×4 wavevectors, with the long-ranged forces of the Born charges. A mode's diffusivity sums its couplings to the others by the heat flux, and we gave that sum's delta function a Gaussian's standard deviation of 1.1 meV, which is four spacings of the lower half of the modes. The modes have Bose–Einstein statistics, and the structure is frozen at every temperature. Anharmonicity, the long free paths of sound waves, any electrons' heat and a film's interfaces are left out.", "known_error": "It usually reads low, and it failed its check on films. For about 55 bulk oxide glasses at room temperature, it gave a median 0.8 of the measured value, and 0.65 to 1.1 for eight in ten. About a quarter of those were measured as diffusivities, which we multiplied by our own heat capacities. For 19 oxide and nitride films the median was 0.8 too, but that range was 0.5 to 1.6, and it predicted the changes between one laboratory's films no better than assuming none. In–Zn and In–Ga–Zn oxides read 0.45 to 0.75, and no oxide of Hf or Zr could be checked. Other temperatures are nearly unchecked, and the cold values can be much lower still, as Si₃N₄'s was at 100 K.", "at_300_k_w_per_m_k": 0.772, "along_x_y_and_z_at_300_k_w_per_m_k": [0.75, 0.79, 0.775], "by_temperature_w_per_m_k": {"100 K": 0.373, "150 K": 0.523, "200 K": 0.635, "250 K": 0.715, "300 K": 0.772, "400 K": 0.842, "500 K": 0.88, "600 K": 0.903}}, "dielectric_response": {"method": "Perturbation theory in r²SCAN+rVV10 by our DFT code, on a shifted 2×2×2 mesh, with the ions' part from the harmonic modes at Γ. One soft mode can dominate that part in a cell.", "known_error": "These weren't themselves checked against measurements. In 356 oxide cells both constants were a median 2% above those of a method in VASP, whose static constant erred by about 25% against measured oxides. That one was 1.6 to 1.8 times too high for five of nine films with much La or Zr, and only 0.4 to 0.6 of the four highest measured constants, those of Nb₂O₅, SrTa₂O₆, LaLuO₃ and a bismuth borate.", "electronic_dielectric_constant": 3.91, "static_dielectric_constant": 18.2, "mean_born_charges_e": {"Al": 2.8, "Hf": 4.73, "La": 4.11, "O": -2.35}}, "run_times": ["r²SCAN+rVV10 relaxation, perturbation theory with a field and Allen–Feldman sums in our DFT code (104 atoms): 725 s on 16 vCPUs (AMD EPYC)."]}